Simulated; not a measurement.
{"formula": "YIrSn", "space_group": "P-62m", "property": "orbital make-up of the electronic states", "method": {"name": "r²SCAN, with Löwdin's projections of the states", "program": "our DFT code", "known_error": "In our tests on 61 crystals, our DFT code and VASP agreed within 0.05 eV on a centre and 1 point on a share nine times in ten, but another choice of orbitals often changes a share by 10 to 60% of itself, and typically moves a centre by 0.1 eV, or by 0.3 for an early metal's d and 0.7 for a metal's p."}, "notes": ["Our DFT code projects the states on free atoms' orbitals, made orthogonal by Löwdin's method, and our own script averages over energy, so counts and shares are approximate.", "A shell's centre is the mean energy of the middle 80% of its filled states, over all its element's atoms, and its marks are the means around their 10% and 90% points. Its count includes its share of the bonds, so a formally empty shell has one too.", "Energies are from the Fermi level, and states are counted down to −12 eV, or −17 for Y 4d, Sn 5s and Sn 5p. A shell may have gaps between its marks, so its centre is a mean and needn't be a level. Weight in a distant band can pull a mark far out, and the centre too.", "Densities of states are of both spins, and are converged to about 5%, except beside narrow peaks and in dips. Those at the Fermi level are averaged over about 0.1 eV, so beside a steep edge they take in its tail.", "The rest of the states lies in shells that aren't named, such as most elements' outer s, or in no orbital, as between the atoms. Most metals' empty p shells aren't projected on, so their neighbours' counts and shares take in part of that weight.", "The d shell of Y is wide enough to take in part of the neighbours' states, so its weight in the filled states and at the Fermi level can be too high.", "These states are calculated without spin–orbit coupling, which would split Ir 5d and Sn 5p."], "values": {"filled_shells": {"Y 4d": {"electrons_per_atom": 2.1, "centre_eV": -2.57, "lower_mark_eV": -6.3, "upper_mark_eV": -0.3}, "Ir 5d": {"electrons_per_atom": 8.2, "centre_eV": -2.44, "lower_mark_eV": -3.9, "upper_mark_eV": -1.1}, "Sn 5s": {"electrons_per_atom": 1.3, "centre_eV": -7.91, "lower_mark_eV": -9.6, "upper_mark_eV": -3.5}, "Sn 5p": {"electrons_per_atom": 2.8, "centre_eV": -3.12, "lower_mark_eV": -5.7, "upper_mark_eV": -0.4}}, "states_at_the_fermi_level_per_eV_per_atom": 0.67, "mean_states_per_eV_per_atom_in_ranges_from_the_fermi_level": {"−1.5 to 0 eV": 0.61, "−0.3 to 0 eV": 0.72, "0 to 0.3 eV": 0.49, "0 to 1.5 eV": 0.33}, "shares_at_the_fermi_level_percent": {"Y 4d": 34, "Sn 5p": 30, "Ir 5d": 26, "Sn 5s": 1, "the rest": 9}, "states_at_the_fermi_level_per_eV_per_atom_of_its_element": {"Y 4d": 0.67, "Ir 5d": 0.53, "Sn 5s": 0.019, "Sn 5p": 0.6}}, "structure": {"cell": {"a": 7.484, "c": 3.91}, "sites": [["Y", "3f", 0.4058, 0, 0], ["Ir", "1a", 0, 0, 0], ["Ir", "2d", "1/3", "2/3", 0.5], ["Sn", "3g", 0.74, 0, 0.5]], "relaxed_in": "r²SCAN", "starting_structure": "a calculated one from the Open Quantum Materials Database"}, "ground_state": {"method": "r²SCAN", "program": "our DFT code", "energy_above_hull_meV_per_atom": 0, "magnetic_order": "none"}, "notes_on_the_results": {"notes": ["Within 1.5 eV of the Fermi level the density of states, per eV and atom and averaged over about 0.1 eV, is highest (0.77) at −0.10 eV. Within 1.5 eV of the Fermi level it is lowest (0.17) at +1.10 eV."]}, "run_times": {"this_property": ["Our DFT code, r²SCAN single point with density of states (9 atoms, 324 k-points, 1,700-point k-mesh for the density of states): 32 s on 16 vCPUs (AMD EPYC)."]}}